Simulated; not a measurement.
{"property": "core-level binding energies and their shifts (XPS)", "surface": "bare Ge(100), with buckled dimers (p(2×2))", "species": "SiMe3(NHSiMe3) (hexamethyldisilazane), adsorbed whole. Its N is bonded to 1 Ge of the surface.", "structure_from": "r²SCAN+rVV10 in our DFT code relaxed it, after a search with a learned potential. It's the lowest structure found in which the adsorbate stays whole, and its reactions, which may lead lower, weren't searched for. In that functional it lies at -0.84 eV from the clean slab and the free adsorbate.", "series": ["Core levels after adsorption of trimethylsilyl compounds, Me3SiX, on bare Ge(100), with buckled dimers (p(2×2)), changing the group X", "Core levels after adsorption of SiMe3(NHSiMe3) on the bare (100) faces of group IV, changing the crystal", "Core levels after adsorption of SiMe3(NHSiMe3) on Ge(100), changing how the surface is ended"], "slab": "The slab was cut from the bulk crystal, with 7 atomic layers and an H-capped back. The lowest 2 layers and their H are held. Here its cell has 56 Ge, 35 H, 2 Si, 6 C and N in all, on 1.28 nm², which makes 0.78 of the added species per nm². The p(2×2) buckling stands in for the real face's closely related c(4×2).", "definition": "A binding energy is the energy that takes one electron out of that atom's core shell, with the other electrons relaxed and the nuclei held, as in the main line of an X-ray photoelectron spectrum (XPS). It counts from the clean face's vacuum level, with the substrate's own lines held where they are on the clean face, as spectra are aligned in practice. A measured spectrum counts from the sample's Fermi level, and so lies several eV lower, so it's the distances between the lines here, the substrate's included, that compare with one. A shift is this line less the other, so that a positive one is a higher binding energy. Its initial-state part is the change in the depth of the shell's Kohn–Sham level without a hole, and its final-state part is the rest, which is negative where the hole is better screened. Satellites, multiplets and vibrations are left out.", "method": "Plane-wave PAW DFT in VASP 6.6.1, in r²SCAN, HSE06 and PBEsol, all on that one structure, with a cutoff of 450 eV, real-space projectors, Gaussian smearing of 0.05 eV, a shifted 2×2 mesh, and the Coulomb kernel cut off across the vacuum. The PAW files are Ge_d, H, Si_GW, C and N_GW. Each energy is the difference of two self-consistent total energies, with and without the hole (ΔSCF). The hole is spherical and has no spin, and the rest of the core is frozen. The runs have no spin. The electron leaves the slab. Our own classical correction turns the thin slab, with a hole in every cell, into a thick solid with one hole. It treats the hole as a charge in a layered dielectric (after Komsa and Pasquarello, Phys. Rev. Lett. 110, 095505, 2013), whose permittivity is the slab's own answer to a field in r²SCAN. With a hole the bands' fillings are held, with few or no empty bands, so VASP's warnings of too few bands and of their order are expected. The energy is minimised until a step gains under 3 meV, or for at most 16 steps (twice, if those still gain over 30), in PBEsol from the ground state's orbitals, and then in each other functional from the last one's. That aims at the state which grows out of the ground state, though where the hole pulls an empty level down, electrons can drift into it. Ge's 3d shell is in the valence, so a hole in its 3p shell stands in for one in 3d. HSE06 took one point of that mesh, plus r²SCAN's change from there to the whole mesh. Charges are Bader's, from critic2, and count the hole's own. They're only a rough guide to a shift, since a hole makes its atom's basin swell, and the border between two atoms of one element moves easily. So a species' gain of Bader electrons overstates what the hole draws from the slab, most of all where its atom is bonded to the surface. A bond here is a distance within about 0.4 Å of the sum of two covalent radii.", "scale": "The calculation gives only differences, so each functional is made to match one measured line of each element, which no shift depends on: Si 2p3/2 at 107.1 eV in SiH4 gas (our estimate from the 107.3 eV that Ozaki et al., 2016 give for Si 2p, which we take for the doublet's centre); N 1s at 405.52 eV in NH3 gas (as given by Jana and Herbert, 2023); C 1s at 290.84 eV in CH4 gas (as given by Wang and Chong, 2025); Ge 3d5/2 at 36.85 eV in GeH4 gas (our estimate from the unresolved doublet's 36.9 eV in Perry and Jolly, 1973, on a later calibration).", "known_errors": "Our lab check was on bare and ended faces of Si, Ge, diamond and SiC, small organic molecules on Si and Ge, and bare III–V faces. r²SCAN missed 31 measured shifts between two lines of one element in one sample by 0.12 eV on average, or 25% of their mean size (HSE06 by 0.12 eV and PBEsol by 0.14 eV), and by 0.6 at most, and had the right sign in 24 of the 25 of 0.2 eV or more. It missed 6 distances between lines of unlike elements by 0.17 eV on average, or 0.06% (HSE06 by 0.16 eV and PBEsol by 0.24 eV), and by 0.3 at most. In a change of those from one species or surface to another it missed by 0.23 eV, or 25% of the changes' mean size. That met our own marks. It had no case like this one, with such a species on this sort of substrate, so these values' errors may be larger. On the molecules by which we chose the PAW files, r²SCAN's shifts differed on average from those of all-electron PySCF, whose whole core relaxes, by 0.18 eV for Si (7%; 6 molecules; 0.11 eV in the final-state part alone), 0.04 eV for N (1%; 8 molecules; 0.02 eV in the final-state part alone), 0.05 eV for C (1%; 10 molecules; 0.03 eV in the final-state part alone) and 0.04 eV for Ge (1%; 5 molecules; 0.10 eV in the final-state part alone). In tests on a few insulators and semiconductors, a line moved by 0.03 eV on average and 0.16 at most with the holes twice as far apart, at the same coverage (21 holes, in PBEsol); by 0.03 eV on average and 0.10 at most with a thicker slab (9 holes, in PBEsol); by 0.01 eV on average and 0.08 at most with a finer k-mesh (15 holes, in PBEsol); by 0.03 eV on average and 0.13 at most with a cutoff of 600 eV and exact projectors (9 holes, in r²SCAN). No shift of a surface species from a free molecule was checked against measurements, and such a one also has the error of the face's vacuum level. The lines are for this coverage, and include the field of the species in the other cells. In three PBEsol tests outside metals, a quarter of the coverage moved a line by 0.14 to 0.37 eV, or 14 to 27% of the species' change to the vacuum level. A line also depends on its structure: bonds 0.02 Å shorter moved one molecule's Hf 4f by 0.22 eV.", "substrate": {"about": "Its own lines are of a hole on one atom near the clean slab's middle, which is only 4 Å under its outermost atoms, moved by their initial-state shifts to the mean of that element's atoms there.", "binding_energy_eV": {"Ge 3d5/2": {"r²SCAN": 33.8, "HSE06": 33.82, "PBEsol": 33.82}}, "standard_deviation_of_those_atoms'_levels_in_r²SCAN_eV": {"Ge": 0.07}, "electronic_permittivity_in_the_slab's_middle_in_r²SCAN": 15.9, "change_of_the_vacuum_level_from_the_clean_face's_in_r²SCAN_eV": -1.11}, "lines": [{"line": "Si 2p3/2", "atom": "Si1", "which_is": "Si in SiMe3(NHSiMe3), bonded to N and 3 C", "atoms_like_it_with_itself": 2, "bond_lengths_ang": {"N": [1.83], "C": [1.85, 1.86, 1.87]}, "height_over_the_clean_face's_outermost_heavy_atom_ang": 2.4, "binding_energy_eV": {"r²SCAN": 106.12, "HSE06": 106.11, "PBEsol": 106.02}, "shifts": [{"from": "free SiMe3(NHSiMe3)'s Si bonded to N and 3 C", "eV": {"r²SCAN": 0.23, "HSE06": 0.2, "PBEsol": 0.14}, "initial-state_part_in_r²SCAN_eV": 1.72, "final-state_part_in_r²SCAN_eV": -1.49}], "in_r²SCAN": {"bader_charge_without_and_with_the_hole_e": [2.84, 2.01], "species'_gain_of_bader_electrons_with_the_hole": 0.18, "range_of_the_like_atoms'_initial-state_shifts_from_this_one_eV": [0.0, 0.1], "correction_for_the_hole's_images_already_included_eV": 2.87}}, {"line": "N 1s", "atom": "N2", "which_is": "N in SiMe3(NHSiMe3), bonded to H and 2 Si, and to Ge of the surface", "atoms_like_it_with_itself": 1, "bond_lengths_ang": {"H": [1.03], "Si": [1.83, 1.83], "surface Ge": [2.22]}, "height_over_the_clean_face's_outermost_heavy_atom_ang": 1.7, "binding_energy_eV": {"r²SCAN": 403.79, "HSE06": 403.79, "PBEsol": 403.76}, "shifts": [{"from": "free SiMe3(NHSiMe3)'s N bonded to H and 2 Si", "eV": {"r²SCAN": 0.68, "HSE06": 0.67, "PBEsol": 0.56}, "initial-state_part_in_r²SCAN_eV": 2.92, "final-state_part_in_r²SCAN_eV": -2.24}], "in_r²SCAN": {"bader_charge_without_and_with_the_hole_e": [-1.86, -1.58], "species'_gain_of_bader_electrons_with_the_hole": 0.28, "correction_for_the_hole's_images_already_included_eV": 2.74}}, {"line": "C 1s", "atom": "C3", "which_is": "C in SiMe3(NHSiMe3), bonded to 3 H and Si", "atoms_like_it_with_itself": 6, "bond_lengths_ang": {"H": [1.09, 1.09, 1.09], "Si": [1.87]}, "height_over_the_clean_face's_outermost_heavy_atom_ang": 3.2, "binding_energy_eV": {"r²SCAN": 289.46, "HSE06": 289.43, "PBEsol": 289.43}, "shifts": [{"from": "free SiMe3(NHSiMe3)'s C bonded to 3 H and Si", "eV": {"r²SCAN": -0.13, "HSE06": -0.17, "PBEsol": -0.21}, "initial-state_part_in_r²SCAN_eV": 1.3, "final-state_part_in_r²SCAN_eV": -1.43}], "in_r²SCAN": {"bader_charge_without_and_with_the_hole_e": [-0.71, -1.43], "species'_gain_of_bader_electrons_with_the_hole": 0.15, "range_of_the_like_atoms'_initial-state_shifts_from_this_one_eV": [-0.25, 0.13], "correction_for_the_hole's_images_already_included_eV": 2.98}}, {"line": "Ge 3d5/2", "atom": "Ge4", "which_is": "surface Ge bonded to 3 Ge, and to N of the species", "atoms_like_it_with_itself": 1, "bond_lengths_ang": {"Ge": [2.51, 2.53, 2.59], "species N": [2.22]}, "height_over_the_clean_face's_outermost_heavy_atom_ang": -0.4, "binding_energy_eV": {"r²SCAN": 34.24, "HSE06": 34.32, "PBEsol": 34.2}, "shifts": [{"from": "the substrate's own line", "eV": {"r²SCAN": 0.44, "HSE06": 0.5, "PBEsol": 0.38}, "initial-state_part_in_r²SCAN_eV": 0.35, "final-state_part_in_r²SCAN_eV": 0.09}], "in_r²SCAN": {"bader_charge_without_and_with_the_hole_e": [0.24, 0.03], "correction_for_the_hole's_images_already_included_eV": 2.4}}], "agreement_of_the_functionals": {"shifts_whose_sign_they_agree_on": 4, "shifts_whose_sign_they_disagree_on": 0, "their_mean_span": "0.10 eV, or 27% of the shifts' mean size"}, "clean_face's_top_atoms'_binding_energies_in_r²SCAN_eV": ["Ge bonded to 3 Ge, 0.0 Å deep: 33.29", "Ge bonded to 4 Ge, 1.6 Å deep: 33.65", "Ge bonded to 3 Ge, 0.8 Å deep: 33.86"], "structure": {"about": "In Å, with z along the outward normal. The atoms with lines are numbered, and the rest of the species and the slab's nearest atoms follow.", "cell_ang": [[11.313, 0.0, 0.0], [0.0, 11.313, 0.0], [0.0, 0.0, 25.0]], "atoms": ["Si1 0.00 0.00 0.00", "N2 1.65 -0.35 -0.70", "C3 2.36 -2.82 0.85", "Ge4 1.81 -1.13 -2.78", "Si 2.83 -1.04 0.52", "H 1.66 -3.21 0.11", "H 3.25 -3.45 0.81", "H 1.90 -2.93 1.84", "C 4.60 -0.81 -0.01", "H 4.86 -1.17 -1.00", "H 5.22 -1.37 0.71", "H 4.89 0.24 0.06", "C 2.75 -0.01 2.09", "H 1.79 0.01 2.60", "H 3.05 1.02 1.88", "H 3.49 -0.43 2.78", "C -0.46 -1.24 1.32", "C 0.09 1.75 0.62", "C -1.33 -0.16 -1.27", "H -0.53 -2.24 0.90", "H -1.48 -0.96 1.63", "H 0.16 -1.27 2.21", "H 0.83 1.90 1.41", "H 0.34 2.43 -0.21", "H -0.88 2.07 1.00", "H -2.22 0.33 -0.89", "H -1.57 -1.20 -1.47", "H -1.07 0.32 -2.22", "H 2.04 0.57 -0.95", "Ge 2.65 0.92 -3.95", "Ge -0.26 -2.02 -3.90", "Ge 3.57 -2.99 -2.42", "Ge -1.26 -3.77 -2.39", "Ge 8.16 1.14 -3.99", "Ge 9.04 2.91 -2.41", "Ge 6.03 0.25 -3.21", "Ge 4.36 1.96 -2.41", "Ge 5.18 -1.90 -4.01", "Ge 9.61 -0.46 -5.26", "Ge 1.09 -3.23 -5.56", "Ge 3.92 -0.42 -5.56"]}, "run_times": ["the ground state of a slab in VASP, in PBEsol and then r²SCAN, with its answer to a field (100 atoms): 997 s on 16 vCPUs (AMD EPYC).", "the ground state of a slab in VASP, in PBEsol and then r²SCAN and then HSE06 (100 atoms): 4,269 s on 16 vCPUs (AMD EPYC).", "a core hole of a slab in VASP, in PBEsol and then r²SCAN, 4 runs (100 atoms): 485 to 870 s each on 16 vCPUs (AMD EPYC, Intel Xeon).", "a core hole of a slab in VASP, in PBEsol and then r²SCAN and then HSE06, 4 runs (100 atoms): 1,681 to 2,401 s each on 16 vCPUs (AMD EPYC)."]}